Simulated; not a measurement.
{"material": "amorphous SiO₂/largely crystalline HfO₂ with an oxide layer of 75% Li and 25% Sc", "family": "dipole layers between amorphous silica and largely crystalline hafnia", "design": {"dopant": "Li", "codopant": "Sc", "share": 25}, "added_cations_1e14_per_cm2": {"Li": 5.44, "Sc": 1.81}, "method": "Learned potentials made this structure. NEP89 quenched the two films, and PET-MAD relaxed them, and then, with every mass set to 25 u, melted the middle of the stack at 5000 K, held it at 3200 K for 4.5 ps, cooled it to 1400 K in 9 ps and then to 100 K, and relaxed it. r²SCAN at 500 eV (PAW, Γ point, dipole correction) then relaxed it for up to 12 steps, towards 0.12 eV/Å. Atoms tagged 0 stayed where the potentials put them, and those tagged 2 moved as one body. The undoped stacks' and crystalline oxides' values were calculated beforehand in the DFT code, with the same PAW files. A threshold shift is the vacuum step of a blank, which is the same stack with a layer of HfO₂, less this stack's.", "check_against_measurements": "This method missed its check: for six elements, differences between mean shifts were 0.32 V off, where 0.25 was allowed and predicting no change gives 0.44. That supports a large change's direction, and not its size. The other quantities are unchecked. No measured shift was compared for Li. Measured with Sc alone, in other stacks: −0.05 V for a whole film of its oxide, with fixed charge taken out (Adachi et al., ECS Transactions 11(4), 157, 2007).", "limits": "There is no silicon channel, gate metal or fixed charge, and the layer was put at the interface by hand. The potentials have no explicit long-range electrostatics. PET-MAD's energies favour large dipoles more than r²SCAN's do, so it probably exaggerates differences between layers. The slab's free faces can set its gap. The melt's height is fixed by an assumed volume for each oxide, which the added thickness mostly repeats.", "note": "This is one small glass. Its step scatters from glass to glass by 0.6 to 1.2 V, depending on the layer, so only the mean of many is a prediction. A state's shares are as the DFT code divides it among the atoms, and another division would give other shares.", "zero_of_the_shifts": "The blank only adds HfO₂ to HfO₂, which should shift nothing, yet its vacuum step lies 0.26 ± 0.05 V from that of the stack with no layer, for an unknown cause. So the zero of these shifts is unsure by about that much, and those from the blank were mostly more negative than the measured ones.", "threshold_shift_of_all_cells_V": {"mean": -0.676, "standard_error": 0.066, "cells": 127, "mean_from_the_stack_with_no_layer": -0.414}, "r2SCAN": {"vacuum_step_hafnia_less_silica_eV": -1.23, "slab_gap_eV": 4.061, "highest_filled_state_shares": {"O": 0.93, "Si": 0.03, "Hf": 0.02, "Sc": 0.0, "Li": 0.02}, "lowest_empty_state_shares": {"O": 0.43, "Si": 0.0, "Hf": 0.56, "Sc": 0.01, "Li": 0.0}, "threshold_shift_V": -1.156, "largest_force_left_eV_per_angstrom": 0.081, "dopants": {"Li": {"effective_coordination_number": 2.92, "oxygen_bond_angstrom": 1.956, "share_of_its_oxygens_on_Si": 0.81, "share_of_its_oxygens_on_Hf": 0.38}, "Sc": {"effective_coordination_number": 5.18, "oxygen_bond_angstrom": 2.076, "share_of_its_oxygens_on_Si": 0.45, "share_of_its_oxygens_on_Hf": 0.73}}, "Si_O_Si_bridges": 40, "oxygens_on_one_Si": 16, "O_O_bonds": 0}, "structure_from_the_learned_potentials": {"cell_angstrom": [10.5, 10.5, 28.0], "elements": "O Si Si Si O O O Si O O O Si Si O Si O Si Si Si O Si O O Si O O O Si Si O O O O O Si O O Si O O Si O O O O Si O O Si O O O O Si O Si O O O Si Si O O Si O O O O O O O O Hf O O Hf O O O O Hf O O Hf Hf O Hf O O O Hf O Hf O O O O O Hf O Hf O O O Hf O O Hf O O Hf Hf O O Hf O O O O Hf Hf O O O O Hf O Hf O O Hf O O O Hf O O O Hf O Hf O O Hf O Sc Li O Li Li Li Li O Sc O O O Li", "tags": "11100011111001000110111001011001110001011000001100101011000001110010000121212211121221122211111221212111221211112122221122111122221211222222112111111111111111", "positions_angstrom": [[4.717, 5.493, 12.568], [2.9, 7.66, 14.969], [6.308, 7.424, 9.39], [1.159, 3.825, 6.184], [6.919, 7.622, 6.2], [6.469, 1.469, 6.421], [10.288, 4.611, 10.294], [0.201, 5.81, 11.415], [9.95, 5.112, 12.651], [7.43, 0.306, 11.257], [4.752, 0.436, 10.989], [8.874, 3.632, 6.51], [10.361, 4.846, 8.685], [7.284, 3.629, 17.01], [3.841, 4.795, 5.988], [1.033, 4.197, 7.771], [7.846, 0.888, 7.099], [8.175, 1.29, 10.144], [4.29, 9.554, 10.285], [4.77, 3.497, 5.589], [6.254, 6.091, 12.242], [9.772, 0.922, 10.209], [3.632, 3.609, 14.265], [8.081, 8.376, 7.084], [1.217, 0.791, 8.421], [1.245, 9.976, 10.971], [1.856, 8.238, 7.602], [2.236, 3.427, 15.144], [0.487, 0.021, 9.662], [8.982, 2.022, 6.803], [10.392, 9.069, 9.053], [6.585, 6.44, 10.648], [5.627, 8.71, 10.01], [5.74, 10.09, 13.202], [2.26, 1.358, 7.318], [3.602, 4.779, 7.587], [3.718, 9.927, 8.811], [10.038, 4.354, 14.095], [2.317, 4.683, 5.396], [7.197, 4.865, 12.592], [5.79, 8.721, 14.055], [7.567, 8.204, 8.643], [1.594, 2.268, 6.169], [10.159, 4.002, 5.558], [4.715, 6.122, 5.666], [6.066, 3.047, 6.472], [2.251, 7.624, 16.492], [7.795, 2.785, 10.412], [0.318, 7.854, 8.077], [0.245, 6.421, 8.851], [3.426, 8.535, 11.189], [8.157, 9.908, 6.542], [4.285, 8.507, 14.71], [4.162, 3.597, 8.529], [1.792, 6.114, 11.544], [6.02, 0.659, 12.013], [7.372, 3.883, 5.948], [3.384, 2.216, 8.13], [7.768, 0.681, 8.684], [3.17, 9.232, 7.435], [5.41, 7.195, 6.676], [4.205, 3.925, 10.071], [10.208, 7.381, 11.361], [4.38, 5.086, 14.15], [5.585, 6.609, 8.191], [2.811, 0.039, 6.542], [1.062, 3.799, 14.114], [9.612, 7.793, 6.956], [8.996, 4.578, 7.832], [4.389, 8.449, 6.744], [5.712, 3.369, 8.044], [2.015, 1.956, 15.698], [4.242, 0.065, 22.176], [9.928, 5.467, 15.259], [5.714, 0.066, 20.791], [5.906, 8.597, 17.148], [2.949, 8.823, 22.548], [8.234, 7.065, 20.596], [4.441, 8.713, 18.724], [9.69, 8.835, 18.934], [8.623, 3.474, 18.488], [8.237, 3.566, 20.598], [10.067, 7.203, 17.054], [4.242, 3.566, 22.178], [6.826, 5.319, 21.082], [5.14, 0.017, 17.122], [1.626, 8.211, 11.903], [5.709, 7.067, 20.788], [0.143, 1.816, 22.599], [0.142, 8.817, 22.601], [8.668, 0.028, 18.587], [4.393, 5.338, 18.804], [5.838, 1.987, 17.185], [9.607, 5.279, 18.654], [7.102, 5.314, 18.995], [2.988, 0.067, 20.59], [5.39, 8.815, 22.604], [1.892, 8.613, 18.995], [9.494, 3.566, 22.179], [7.334, 6.891, 16.979], [1.575, 5.32, 21.077], [10.208, 3.417, 17.05], [6.102, 1.929, 15.246], [3.235, 6.116, 14.601], [1.579, 1.818, 21.075], [0.458, 7.069, 20.786], [4.758, 6.951, 16.94], [6.829, 1.816, 21.084], [7.17, 8.918, 18.72], [4.676, 3.633, 17.006], [8.602, 7.08, 18.538], [0.428, 5.326, 17.099], [5.714, 3.567, 20.792], [1.81, 5.426, 18.785], [1.578, 8.818, 21.074], [0.463, 0.068, 20.785], [0.14, 5.318, 22.601], [5.387, 5.317, 22.604], [2.013, 10.454, 17.243], [3.232, 3.671, 18.448], [9.492, 7.067, 22.178], [8.24, 0.06, 20.598], [9.881, 0.014, 16.925], [9.7, 1.736, 18.838], [6.758, 8.879, 15.319], [3.508, 0.018, 18.515], [2.986, 3.568, 20.594], [9.497, 0.064, 22.178], [8.2, 5.319, 22.552], [8.203, 1.818, 22.553], [0.689, 1.578, 17.248], [2.946, 5.322, 22.548], [1.814, 2.08, 18.849], [7.172, 1.643, 18.758], [6.827, 8.817, 21.082], [2.982, 7.076, 20.592], [0.461, 3.569, 20.786], [2.95, 1.819, 22.547], [4.239, 7.068, 22.177], [5.39, 1.816, 22.604], [3.268, 7.068, 18.447], [4.327, 1.876, 18.69], [8.2, 8.816, 22.554], [5.92, 5.272, 17.304], [8.903, 3.23, 14.11], [6.951, 3.324, 14.113], [9.004, 8.468, 10.354], [1.825, 8.225, 13.872], [8.574, 4.01, 11.532], [3.369, 5.077, 11.18], [8.675, 6.912, 15.562], [4.649, 1.732, 14.127], [5.943, 2.162, 12.586], [0.669, 8.884, 17.441], [2.212, 4.355, 16.521], [5.764, 5.007, 14.979], [6.308, 7.491, 13.091], [5.952, 3.318, 10.804]]}, "structure_after_r2SCAN": {"cell_angstrom": [10.5, 10.5, 28.0], "elements": "O Si Si Si O O O Si O O O Si Si O Si O Si Si Si O Si O O Si O O O Si Si O O O O O Si O O Si O O Si O O O O Si O O Si O O O O Si O Si O O O Si Si O O Si O O O O O O O O Hf O O Hf O O O O Hf O O Hf Hf O Hf O O O Hf O Hf O O O O O Hf O Hf O O O Hf O O Hf O O Hf Hf O O Hf O O O O Hf Hf O O O O Hf O Hf O O Hf O O O Hf O O O Hf O Hf O O Hf O Sc Li O Li Li Li Li O Sc O O O Li", "tags": "11100011111001000110111001011001110001011000001100101011000001110010000121212211121221122211111221212111221211112122221122111122221211222222112111111111111111", "positions_angstrom": [[4.832, 5.415, 12.479], [3.04, 7.56, 14.881], [6.336, 7.396, 9.382], [1.159, 3.825, 6.184], [6.919, 7.622, 6.2], [6.469, 1.469, 6.421], [10.292, 4.608, 10.287], [0.228, 5.824, 11.384], [10.02, 5.117, 12.631], [7.478, 0.262, 11.221], [4.788, 0.401, 10.965], [8.874, 3.632, 6.51], [10.361, 4.846, 8.685], [7.476, 3.498, 16.864], [3.841, 4.795, 5.988], [1.033, 4.197, 7.771], [7.846, 0.888, 7.099], [8.199, 1.283, 10.131], [4.309, 9.526, 10.268], [4.77, 3.497, 5.589], [6.366, 6.015, 12.177], [9.794, 0.94, 10.196], [3.755, 3.508, 14.134], [8.081, 8.376, 7.084], [1.217, 0.791, 8.421], [1.249, 9.978, 10.975], [1.856, 8.238, 7.602], [2.354, 3.31, 14.994], [0.495, 0.021, 9.662], [8.982, 2.022, 6.803], [10.392, 9.069, 9.053], [6.686, 6.384, 10.592], [5.629, 8.65, 10.031], [5.81, 10.015, 13.141], [2.26, 1.358, 7.318], [3.602, 4.779, 7.587], [3.718, 9.927, 8.811], [10.156, 4.258, 14.008], [2.317, 4.683, 5.396], [7.304, 4.79, 12.535], [5.914, 8.643, 13.975], [7.567, 8.204, 8.643], [1.594, 2.268, 6.169], [10.159, 4.002, 5.558], [4.715, 6.122, 5.666], [6.066, 3.047, 6.472], [2.442, 7.497, 16.412], [7.812, 2.776, 10.398], [0.318, 7.854, 8.077], [0.245, 6.421, 8.851], [3.421, 8.518, 11.157], [8.157, 9.908, 6.542], [4.425, 8.401, 14.646], [4.162, 3.597, 8.529], [1.819, 6.136, 11.473], [6.07, 0.607, 11.971], [7.372, 3.883, 5.948], [3.384, 2.216, 8.13], [7.768, 0.681, 8.684], [3.17, 9.232, 7.435], [5.41, 7.195, 6.676], [4.209, 3.914, 10.07], [10.21, 7.385, 11.36], [4.497, 4.985, 14.05], [5.585, 6.609, 8.191], [2.811, 0.039, 6.542], [1.194, 3.74, 13.97], [9.612, 7.793, 6.956], [8.996, 4.578, 7.832], [4.389, 8.449, 6.744], [5.712, 3.369, 8.044], [2.12, 1.82, 15.49], [4.472, -0.066, 22.045], [10.042, 5.319, 15.213], [5.945, -0.065, 20.66], [6.104, 8.46, 17.044], [3.18, 8.692, 22.417], [8.465, 6.934, 20.466], [4.66, 8.573, 18.607], [9.912, 8.725, 18.819], [8.822, 3.337, 18.352], [8.468, 3.434, 20.467], [10.275, 7.081, 16.949], [4.473, 3.435, 22.048], [7.057, 5.188, 20.951], [5.346, -0.115, 17.022], [1.643, 8.211, 11.887], [5.94, 6.936, 20.658], [0.374, 1.684, 22.468], [0.373, 8.686, 22.47], [8.877, -0.1, 18.455], [4.604, 5.201, 18.687], [6.026, 1.858, 17.077], [9.807, 5.146, 18.545], [7.316, 5.173, 18.86], [3.219, -0.064, 20.459], [5.62, 8.684, 22.473], [2.124, 8.509, 18.87], [9.724, 3.434, 22.048], [7.532, 6.768, 16.856], [1.806, 5.189, 20.946], [10.389, 3.279, 16.928], [6.233, 1.804, 15.138], [3.351, 6.018, 14.491], [1.81, 1.687, 20.944], [0.689, 6.938, 20.655], [4.953, 6.814, 16.824], [7.06, 1.685, 20.953], [7.39, 8.776, 18.603], [4.862, 3.501, 16.885], [8.813, 6.962, 18.412], [0.612, 5.19, 17.004], [5.944, 3.436, 20.661], [2.022, 5.292, 18.663], [1.809, 8.687, 20.943], [0.694, -0.063, 20.654], [0.371, 5.186, 22.47], [5.618, 5.186, 22.474], [2.223, 10.338, 17.108], [3.432, 3.537, 18.325], [9.722, 6.936, 22.047], [8.471, -0.071, 20.467], [10.082, -0.122, 16.787], [9.916, 1.591, 18.711], [6.919, 8.783, 15.21], [3.712, -0.124, 18.39], [3.217, 3.437, 20.464], [9.727, -0.067, 22.047], [8.431, 5.188, 22.421], [8.434, 1.687, 22.422], [0.883, 1.439, 17.107], [3.177, 5.191, 22.417], [2.019, 1.957, 18.702], [7.392, 1.53, 18.635], [7.058, 8.686, 20.951], [3.213, 6.945, 20.461], [0.692, 3.438, 20.655], [3.181, 1.688, 22.416], [4.47, 6.937, 22.046], [5.621, 1.685, 22.473], [3.478, 6.936, 18.329], [4.53, 1.742, 18.575], [8.431, 8.685, 22.424], [6.112, 5.142, 17.19], [9.046, 3.108, 13.966], [7.086, 3.223, 14.042], [8.991, 8.487, 10.383], [1.932, 8.168, 13.845], [8.671, 3.965, 11.481], [3.392, 5.081, 11.166], [8.899, 6.829, 15.475], [4.737, 1.677, 14.052], [5.993, 2.108, 12.541], [0.874, 8.765, 17.324], [2.375, 4.2, 16.389], [5.88, 4.894, 14.876], [6.415, 7.42, 13.006], [5.965, 3.297, 10.8]]}, "run_times": ["melt and quench of 2 cells with the learned potential PET-MAD, 64 runs (158 atoms): 2,094 to 6,253 s each on 4 vCPUs (AMD EPYC, Intel Xeon).", "r²SCAN relaxation, 127 runs (158 atoms): 86 to 1,004 s each on 16 vCPUs (AMD EPYC, Intel Xeon).", "HSE06 single point, 4 runs (158 atoms): 359 to 595 s each on 16 vCPUs (AMD EPYC, Intel Xeon)."]}